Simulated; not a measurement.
{"formula": "C20H24N2O6", "space_group": "P-1", "property": "spin–orbit splittings at the band edges", "method": {"name": "r²SCAN with spin–orbit coupling", "program": "dft", "known_error": "In our tests on 11 semiconductors with no atom heavier than tellurium, r²SCAN's split-off energies were typically 5% under the measured ones (in Carrier and Wei, arXiv:cond-mat/0403409), while its gaps are usually too narrow, and its spin splittings have had only one test against measurement (Sakano et al., arXiv:1205.3005)."}, "notes": ["The bands, and so the gap, were made self-consistent with spin–orbit coupling, with no atom moved.", "The crystal has an inversion, which with time reversal keeps every level twofold, so no band's spins are split.", "Coordinates of k are in the reciprocal axes of the conventional cell.", "The remaining notes are on the crystal's structure and ground state.", "In a crystal of molecules, the gap in r²SCAN+rVV10 was typically 35 to 45% narrower than by G₀W₀ in our tests."], "values": {"r²SCAN_gap_without_the_coupling_eV": 2.21, "r²SCAN_gap_with_the_coupling_eV": 2.21, "valence_top_at": "near k = (−0.04, 0.46, 0.29)", "conduction_bottom_at": "zone-boundary point k = (0.5, 0, 0)", "valence_spin_splitting_meV": 0, "valence_spin_splitting_coefficient_α_eV_Å": 0, "conduction_spin_splitting_meV": 0, "conduction_spin_splitting_coefficient_α_eV_Å": 0}, "structure": {"cell": {"a": 7.204, "b": 7.221, "c": 9.432, "alpha": 71.81, "beta": 78.88, "gamma": 80.14}, "sites": [["C", "2i", 0.0345, 0.2304, 0.1017], ["C", "2i", 0.0193, 0.7354, 0.6049], ["C", "2i", 0.0984, 0.2146, 0.6232], ["C", "2i", 0.1549, 0.178, 0.3368], ["C", "2i", 0.1389, 0.6865, 0.8387], ["C", "2i", 0.1798, 0.1612, 0.1912], ["C", "2i", 0.1726, 0.6665, 0.69], ["C", "2i", 0.2706, 0.6548, 0.0596], ["C", "2i", 0.3585, 0.5839, 0.6356], ["C", "2i", 0.4843, 0.9759, 0.22], ["H", "2i", 0.0611, 0.2169, -0.0115], ["H", "2i", 0.0413, 0.244, 0.7305], ["H", "2i", 0.1387, 0.0569, 0.6422], ["H", "2i", 0.1658, 0.5683, 0.1416], ["H", "2i", 0.2199, 0.2963, 0.569], ["H", "2i", 0.2325, 0.8108, 0.0507], ["H", "2i", 0.268, 0.1232, 0.4045], ["H", "2i", 0.4108, 0.6067, 0.0938], ["H", "2i", 0.4245, 0.8598, 0.3149], ["H", "2i", 0.4042, 0.0877, 0.8527], ["H", "2i", 0.4672, 0.554, 0.7086], ["H", "2i", 0.4577, 0.9224, 0.7399], ["O", "2i", 0.0529, 0.7169, 0.465], ["O", "2i", 0.2882, 0.6214, 0.9161], ["O", "2i", 0.3429, 0.0785, 0.1262], ["N", "2i", 0.4057, 0.5402, 0.509]], "relaxed_in": "r²SCAN+rVV10", "starting_structure": "a measured one from the Crystallography Open Database"}, "ground_state": {"method": "r²SCAN+rVV10", "program": "dft", "energy_above_hull_meV_per_atom": 270, "magnetic_order": "none"}, "notes_on_the_results": {"notes": ["Without the coupling, neither edge is a threefold level that lies clear of the other bands, so no split-off energy is given.", "The remaining notes are on the crystal's structure and ground state.", "Its volume ends 5% smaller than in the measured structure from which it began. The calculation leaves out thermal and zero-point expansion."]}, "run_times": {"this_property": ["r²SCAN single point, 2 runs (52 atoms): 8 s (24 k-points) and 12 s (96 k-points) on 16 vCPUs (AMD EPYC).", "r²SCAN single point with band energies, 3 runs (52 atoms, 24 k-points): from 8 s (bands at 15 k-points) to 19 s (bands at 104 k-points) on 16 vCPUs, summing to 40 s.", "r²SCAN+SOC single point with band energies (52 atoms, 24 k-points, with a search for the band edges over many further k-points): 23 s on 16 vCPUs (AMD EPYC).", "Together these used 22 vCPU-minutes."]}}